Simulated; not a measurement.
{"formula": "NiBi2", "space_group": "C2/m", "property": "surface energy and work function", "of": {"face": "(1 0 0)", "termination": "Bi, with Bi at 0.94 Å and Ni at 1.81 Å beneath it as cut"}, "method": {"name": "r²SCAN on a slab", "program": "dft", "known_error": "In our r²SCAN tests, work functions were 0.2 eV too low on average and up to 0.7 (37 faces of 16 crystals), and five elements' mean surface energies within 21% of measurement; compounds' are untested."}, "notes": ["The surface stress is rough: in our test on one face of a metal, it went from 0.8 to 1.9 N/m with the mesh and the thickness.", "Layers, chains or molecules can stay where the learned potential left them, with forces under the limit, so the outer atoms' moves are unsure.", "The cut breaks no bond between nearest neighbours.", "The slab is bare and stoichiometric. A learned potential (PET-OMat) chose its cut and starting positions, from which r²SCAN relaxed it. A reconstruction may have been missed, and no other thickness was tried.", "The values leave out spin–orbit coupling.", "The remaining notes are on the crystal's structure and ground state.", "The measured crystal that matches it was made under high pressure, and may be only metastable at normal pressure.", "A real form can lie above another if it is made at high pressure or temperature. DFT can also misrank two forms, as r²SCAN puts rutile above anatase, and hcp Co above bcc."], "caution": "The crystal's structure or ground state is in some doubt; see the notes after the results.", "structure": {"cell": {"a": 13.041, "b": 4.059, "c": 5.555, "beta": 100.12}, "sites": [["Ni", "4i", 0.2307, 0, 0.3506], ["Bi", "4i", 0.1632, 0, 0.8194], ["Bi", "4i", 0.4099, 0, 0.6897]], "relaxed_in": "r²SCAN", "starting_structure": "a measured one from the Crystallography Open Database", "slab": {"atoms": 12, "thickness_A": 12.8, "surface_cell": {"a": 4.06, "b": 5.55, "gamma": 90.0}}}, "values": {"surface_energy_J_per_m2": 0.18, "cleavage_energy_meV_per_A2": 23.0, "work_function_eV": 3.99, "tensile_surface_stress_averaged_over_directions_N_per_m": 0.3, "outer_atoms_move_out_from_slab_middle_A": {"Bi": -0.1}}, "ground_state": {"method": "r²SCAN", "program": "dft", "energy_above_hull_meV_per_atom": 21, "magnetic_order": "none"}, "notes_on_the_results": {"notes": ["The remaining notes are on the crystal's structure and ground state.", "Another structure of this formula, one built by analogy with a form of NiSb₂, in space group Pnnm, lies 7 meV per atom below the crystal."]}, "run_times": {"this_property": ["The learned potential PET-OMat, first guess at the structure, which DFT may not use (6 atoms): 13 s on 4 vCPUs (Intel Xeon).", "The learned potential PET-OMat, screening and relaxations of candidate slabs, 3 runs (at most 112 atoms): from 29 s (1 face) to 1.7 min (14 faces) on 16 vCPUs (Intel Xeon), summing to 2.8 min.", "r²SCAN relaxation in a fixed cell, 3 runs (cell with vacuum, 5 steps): from 17 s (12 atoms, 63 k-points) to 36 s (18 atoms, 45 k-points) on 16 vCPUs (AMD EPYC), summing to 81 s.", "r²SCAN single point, 6 runs: from 20 s (12 atoms, 140 k-points, cell with vacuum) to 42 s (18 atoms, 112 k-points, cell with vacuum) on 16 vCPUs (AMD EPYC), summing to 2.8 min.", "Together these used 1.9 vCPU-hours.", "These runs were for 3 cuts of its faces together."]}}